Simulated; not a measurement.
{"fragment": "CH3CC", "formula": "C3H3", "face": "Ir(111)", "about": "Part of a network of reactions for the thermal atomic layer deposition of Ir on itself. The slab was cut from the crystal at rev-vdW-DF2's lattice (a = 3.859 Å), and is 11.1 Å thick, with its lowest 67% of atoms held. In rev-vdW-DF2's tests of this slab with Cl, CO and an adatom, a finer k-mesh than the energies' moved an energy of adsorption by up to 0.02 eV (1.0%), a wider cell (where the site was the same) by 0.05 eV (2.3%), and more held layers by 0.06 eV (2.9%), where the percentages are of those energies' mean size.", "method": "Plane-wave PAW DFT. rev-vdW-DF2 made the structures and vibrations, from starts that learned potentials proposed, and r²SCAN+rVV10, optB88-vdW and RPBE are single points on those structures. optB88-vdW is close kin to rev-vdW-DF2, so their agreement shows little, and RPBE has no dispersion, so it binds large fragments too weakly. A star marks what is adsorbed. Each fragment is alone in its cell on a clean face, where a film that grows is crowded and rough. Energies are electronic, with no zero-point energy unless they say so. The slab is Ir96, with its lowest 64 atoms held, in a cell of 1.03 nm² by 27.5 Å, with a dipole correction. Its k-mesh is 2×2 shifted for structures and 3×3 shifted for energies, which are extrapolated from a Gaussian smearing of 0.2 eV. Each energy had a search for lower electronic states. rev-vdW-DF2's also tested for a magnet, and the other methods have spin only where it found one. Free molecules and solids were relaxed in rev-vdW-DF2 too, in cells and meshes of their own, and each method has one cutoff for them and the slab. Atoms count as bonded within 1.22 times the sum of their covalent radii plus 0.1 Å, and hollows of different stacking aren't told apart. Wavenumbers are with the slab held still, so by the reduced mass the stretch of a bond to one of its atoms is too low, by up to about half where that atom is much the lighter.", "search": "The learned potential PET-MAD relaxed 112 starts, which were made by docking it at random sites. It then tried 64 changes to the lowest. Another learned potential relaxed 144 more starts. DFT relaxed 5 of the proposed structures.", "known_errors": ["Against 9 binding energies of H, O and small molecules on Ru, Rh and Ir, derived from measurements, the mean absolute error was 0.33 eV (29% of the mean size) in rev-vdW-DF2, 0.49 (43%) in r²SCAN+rVV10, 0.33 (29%) in optB88-vdW and 0.29 (25%) in RPBE. In rev-vdW-DF2, all of them were too strong. RPBE's error is mostly that of NH₃ and two alkanes, which it binds too weakly or not at all. In rev-vdW-DF2, 7 differences between them of over 0.2 eV (0.61 on average) were 25% off, and 100% had the right sign. So rev-vdW-DF2 missed our pass mark (0.2 eV and 25%, with differences under 50% off and 85% right in sign). Trends between faces are barely tested. No measured case had a halogen, a precursor or a large ligand, or was on Mo or a compound.", "A random 75 early fragments were searched again, about three times as hard and from another seed. In rev-vdW-DF2 that found a state over 0.1 eV lower (3% of a mean formation energy) in 6 of them, by at most 0.8 eV. The larger ones among them had had about 50 to 65 starts on PET-MAD, where later ones have 112."], "formation_energy_eV": {"reaction": "3 CH4(g) → CH3CC* + 4.5 H2(g)", "rev-vdW-DF2": 2.78, "r²SCAN+rVV10": 2.94, "optB88-vdW": 2.88, "RPBE": 3.76, "range": "0.98 eV, 32% of their mean size (0.16 eV without RPBE)", "signs": "agree"}, "in_rev-vdW-DF2": {"bonded": "C to 3 Ir; C to 2 Ir", "bonds_to_the_slab_Å": {"C1–Ir(s)": [1.9, 2.2, 2.2], "C2–Ir(s)": [2.17, 2.18]}, "own_bonds_Å": {"C1–C2": 1.35, "C2–C3": 1.48, "C3–H4": 1.1, "C3–H5": 1.1, "C3–H6": 1.1}, "bader_charge_e": -0.36, "bader_charges_e": {"C1": -0.37, "C2": -0.19, "C3": 0.07, "H4": 0.04, "H5": 0.04, "H6": 0.04}, "work_function_eV": {"clean": 5.75, "with_it": 5.1}, "d_band_centre_of_the_bonded_atoms_when_clean_eV": -2.13, "largest_move_of_a_slab_atom_Å": 0.17, "wavenumbers_cm-1": "117 135 151 258 295 305 355 550 944 976 1027 1348 1404 1415 1547 2939 3004 3018", "poses_and_their_eV_above_it_on_the_structures_mesh": [["C to 3 Ir; C to 2 Ir", 0.0], ["C to 3 Ir; C to 2 Ir", 0.03], ["C to 3 Ir; C to 1 Ir", 0.04], ["C to 3 Ir; C to 1 Ir", 0.05]], "structure_Å": "C1 0.00 0.00 1.39; C2 0.00 1.29 1.80; C3 0.00 2.06 3.07; H4 -0.89 1.79 3.66; H5 0.91 1.81 3.64; H6 -0.01 3.14 2.88; Ir(s) 0.01 -1.39 0.09; Ir(s) -1.40 1.16 0.14; Ir(s) 1.39 1.15 0.13"}, "run_times": ["a search for a fragment's poses with the learned potential PET-MAD (102 atoms): 506 s on 16 vCPUs (AMD EPYC).", "relaxations with a learned potential, and not DFT (102 atoms): 36 s on one shared H100.", "rev-vdW-DF2 relaxation of a slab, 6 runs (96 to 102 atoms): 58 to 307 s each on 16 vCPUs (AMD EPYC).", "rev-vdW-DF2 single point on a slab, with a search for lower electronic states, 3 runs (96 to 102 atoms): 30 to 733 s each on 16 vCPUs (AMD EPYC).", "r²SCAN+rVV10 single point on a slab, with a search for lower electronic states, 2 runs (96 to 102 atoms): 206 to 307 s each on 16 vCPUs (AMD EPYC).", "optB88-vdW single point on a slab, with a search for lower electronic states, 2 runs (96 to 102 atoms): 52 to 114 s each on 16 vCPUs (AMD EPYC).", "RPBE single point on a slab, with a search for lower electronic states, 2 runs (96 to 102 atoms): 39 to 68 s each on 16 vCPUs (AMD EPYC).", "rev-vdW-DF2 force constants of an adsorbate by finite differences in the DFT code (102 atoms): 1,099 s on 16 vCPUs (AMD EPYC)."]}